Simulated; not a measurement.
{"material": "amorphous Si₅₁Al₄₉ oxynitride with 6% N", "family": "silicate glasses and oxynitrides", "design": {"base": "Si", "second": "Al", "second_percent": 49, "third": null, "third_percent": 0, "fourth": null, "fourth_percent": 0, "nitrogen": 6}, "nominal_atomic_percent": {"Al": 18.12, "N": 3.78, "O": 59.24, "Si": 18.86}, "method": "The learned potential PET-MAD-S 1.6 cooled 6 melts of about 100 atoms (starting temperature 3800 to 4300 K) at 83 to 94 K/ps, with its pressure corrected to DFT's, to 45% of their starting temperature, and then to 300 K in a few ps. r²SCAN+rVV10 then relaxed each glass's atoms and volume at 0 K. Springs kept the hot anions from pairing. So fast a quench leaves more disorder than a real glass has, and the composition may really crystallise or unmix. VASP then calculated the cells in r²SCAN+rVV10 at one k-point, without spin. A cell counts as relaxed if no force is over 0.15 eV/Å. A learned potential proposes how the ions follow a strain or a field, and directions in which it slides are pinned. That can leave one cell's modulus a fifth too high. The moduli are Voigt's averages, an upper bound. Neighbours are counted within 1.32 times the cation's usual distance to its three nearest anions, and their means are over the cations. The mean bond length averages each kind of bond's median. The formation energy is from the elements' crystals and molecules, whose runs had their own cutoff and k-meshes, with no correction. The electrons' responses are plain r²SCAN's. The spectrum is of independent electrons on a finer mesh, with the empty bands raised by HSE06's shift. Tauc's line is fitted where α is 30,000 to 200,000 per cm, and no gap is given where it ends well below the cells' lowest transitions. The index is at 633 nm, from ε∞ in a finite field, with that spectrum's dispersion.", "check_against_measurements": {"summary": "Against measurements on dense films and bulk glasses of oxides and oxynitrides, this method's mean error, and its root-mean-square error in a change, were: density 1% low and 5% (45 cases); Young's modulus 18% low and 21% (29 cases); index 1% high and 3% (34 cases); dielectric constant κ 3% low and 37% (76 cases); Tauc gap 13% low and 23% (31 cases, and 1 with no value). Over amorphous materials of all sorts, they were 1% high and 2% for 50 bond lengths, and 1% high and 13% for 53 coordination numbers. No formation energy or thermal conductivity was compared.", "properties": {"density": {"bar": "met", "least_change_taken_as_resolved": "12%"}, "Young's modulus": {"bar": "missed, with an error in a change of 21% (23% among films), against a bar of 11% and 64% for predicting no change", "least_change_taken_as_resolved": "26%"}, "refractive index": {"bar": "missed, with an error in a change of 4.1% among films, against a bar of 3.5% and 19% for predicting no change", "least_change_taken_as_resolved": "7%"}, "dielectric constant κ": {"bar": "missed, with an error in a change of 37% (45% among films), against a bar of 15% and 90% for predicting no change", "least_change_taken_as_resolved": "45%"}, "Tauc gap": {"bar": "missed, with an error in a change of 23%, against a bar of 9% and 39% for predicting no change", "least_change_taken_as_resolved": "26%"}, "mean bond length": {"bar": "missed, with an error in a change of 2.7% among films, against a bar of 2% and 22% for predicting no change", "least_change_taken_as_resolved": "4%"}, "mean coordination number": {"bar": "missed, with an error in a change of 13% (15% among films), against a bar of 10% and 69% for predicting no change", "least_change_taken_as_resolved": "17%"}}}, "density_g_per_cm3": {"mean": 2.648, "standard_error": 0.046, "cells": 6}, "youngs_modulus_gpa": {"mean": 104.131, "standard_error": 2.763, "cells": 6}, "refractive_index": {"mean": 1.577, "standard_error": 0.01, "cells": 4}, "static_dielectric_constant": {"mean": 5.706, "standard_error": 0.137, "cells": 4}, "tauc_gap_ev": {"mean": 5.997, "standard_error": 0.07, "cells": 4}, "mean_coordination": {"mean": 4.139, "standard_error": 0.039, "cells": 6}, "mean_bond_length_angstrom": {"mean": 1.718, "standard_error": 0.004, "cells": 6}, "formation_energy_ev_per_atom": {"mean": -2.901, "standard_error": 0.007, "cells": 6}, "reuss_lower_bound_on_youngs_modulus_gpa": 96.698, "neighbours": {"Al": {"N": {"number": 0.349, "median_distance_angstrom": 1.884}, "O": {"number": 3.936, "median_distance_angstrom": 1.797}}, "N": {"Al": {"number": 1.652, "median_distance_angstrom": 1.884}, "Si": {"number": 1.565, "median_distance_angstrom": 1.7}}, "O": {"Al": {"number": 1.202, "median_distance_angstrom": 1.797}, "Si": {"number": 1.176, "median_distance_angstrom": 1.623}}, "Si": {"N": {"number": 0.316, "median_distance_angstrom": 1.7}, "O": {"number": 3.684, "median_distance_angstrom": 1.623}}}, "spectrum": {"note": "Near and below the gap it includes the defect states that so fast a quench leaves.", "photon_energy_ev": [5.0, 5.5, 6.0, 6.5, 7.0, 7.5, 8.0, 8.5, 9.0], "epsilon_2": [0.006, 0.012, 0.03, 0.084, 0.168, 0.312, 0.483, 0.701, 0.923]}, "notes_on_the_results": {"remarks": ["HSE06's highest filled and lowest empty levels at Γ, which may be a defect's, lie 5.21, 5.53, 4.04, 5.36 eV apart in the cells. It puts the six levels on each side of the gap 1.07 eV further apart, on average, than r²SCAN does.", "Tauc's line is fitted to the cells' mean r²SCAN spectrum of independent electrons, raised by that much, where α is 30,000 to 200,000 cm⁻¹. α first reaches 10,000 cm⁻¹ at 6.35 eV and 100,000 cm⁻¹ at 7.95 eV.", "The cells' own indices are 1.598, 1.585, 1.570, 1.553, and those cells' mean density is 2.590 g/cm³."]}, "run_times": ["melt and quench on the learned potential PET-MAD-S 1.6 (with VASP's single points, to correct its pressure), 6 runs (100 to 103 atoms): 3,030 to 8,190 s each on 4 vCPUs (AMD EPYC, Intel Xeon).", "r²SCAN+rVV10 relaxation in VASP, 6 runs (100 to 103 atoms): 224 to 341 s each on 16 vCPUs (AMD EPYC, Intel Xeon).", "r²SCAN response to a field in VASP, 4 runs (100 to 103 atoms): 756 to 1,686 s each on 16 vCPUs (AMD EPYC, Intel Xeon).", "r²SCAN+rVV10 force constants in VASP, 4 runs (100 to 103 atoms): 463 to 597 s each on 16 vCPUs (AMD EPYC, Intel Xeon).", "r²SCAN+rVV10 elastic constants in VASP, 6 runs (100 to 103 atoms): 526 to 1,036 s each on 16 vCPUs (AMD EPYC, Intel Xeon).", "HSE06 levels in VASP, 4 runs (100 to 103 atoms): 112 to 149 s each on 16 vCPUs (AMD EPYC, Intel Xeon).", "r²SCAN optical spectrum in VASP, 4 runs (100 to 103 atoms): 409 to 705 s each on 16 vCPUs (AMD EPYC, Intel Xeon).", "r²SCAN response to a field in VASP (again, by damped steps, as the Born charges had missed their sum rule) (100 atoms): 1,540 s on 16 vCPUs (Intel Xeon)."]}